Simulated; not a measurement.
{"formula": "CaCoN3", "space_group": "C2/m", "property": "band gap", "method": {"name": "HSE06, without phonons or spin–orbit coupling", "program": "dft", "known_error": "In our tests on 44 magnetic insulators of 3d metals, HSE06 missed the measured gap, mostly an edge of absorption, by 0.7 eV on average, and was usually too wide."}, "notes": ["Whether the gap is direct is judged in the zone of the magnetic cell, which is twice as large as the crystal's primitive cell and folds its bands.", "HSE06 can open a false gap in a magnetic chalcogenide, pnictide or intermetallic compound of V, Cr, Fe, Co or Ni that is really a metal, or make a real gap far too wide: in one of our tests three times the measured one.", "The remaining notes are on the crystal's structure and ground state.", "r²SCAN can choose the wrong magnetic order, or give one to a crystal that really has none."], "values": {"band_gap_eV": 1.61, "gap_type": "indirect", "least_direct_gap_eV": 1.89}, "structure": {"cell": {"a": 11.216, "b": 3.69, "c": 7.451, "beta": 107.27}, "sites": [["Ca", "4i", 0.1752, 0, 0.3034], ["Co", "4i", 0.4557, 0, 0.3474], ["N", "4i", 0.3524, 0, 0.9481], ["N", "4i", 0.3769, 0, 0.5298], ["N", "4i", 0.3906, 0, 0.1108]], "relaxed_in": "r²SCAN", "starting_structure": "a calculated one from the Open Quantum Materials Database"}, "ground_state": {"method": "r²SCAN", "program": "dft", "energy_above_hull_meV_per_atom": 29, "band_gap_eV": 0.48, "magnetic_order": "antiferromagnetic"}, "run_times": {"this_property": ["HSE06 single point with band energies (20 atoms, 36 k-points, bands at 10 k-points, spin-polarised): 88 s on 16 vCPUs (AMD EPYC)."]}}